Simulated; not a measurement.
{"property": "core-level binding energies and their shifts (XPS)", "surface": "α-cristobalite SiO₂(101) with 4.9 single silanols per nm²", "species": "What this step leaves on the surface.", "step": "Inhibitor's displacement, on α-cristobalite SiO₂(101) with 4.9 single silanols per nm²: first SiMe₃(NMe₂) binds at O–H and loses NMe₂ as HNMe₂; and in this step SiH₂Cl₂ displaces the grafted silyl group, which leaves with Cl", "equation": "O–SiMe₃* + SiH₂Cl₂ → O–SiH₂Cl* + SiMe₃Cl", "notation": "A star marks what is bound to the surface. The atoms before a grafted atom count the surface's hydrogens that its ligands have taken, and it may be bonded to more. Me is methyl and NMe₂ is dimethylamido.", "molecules": ["SiMe₃(NMe₂), (dimethylamino)trimethylsilane (DMATMS)", "SiH₂Cl₂, dichlorosilane (DCS)"], "structure_from": "r²SCAN+rVV10 in our DFT code relaxed it, after a search with a learned potential. In that functional the step's energy is -0.01 eV, where a negative one is downhill. That doesn't show that the step occurs, and the product may have lower forms.", "series": ["Core levels after a step on α-cristobalite SiO₂(101) with 4.9 single silanols per nm²: first SiMe₃(NMe₂) binds at O–H and loses NMe₂ as HNMe₂; and in this step SiH₂L₂ displaces the grafted silyl group, which leaves with L, changing the ligand L", "Core levels after a step on α-cristobalite SiO₂(101) with 4.9 single silanols per nm²: first SiMe₃(NMe₂) binds at O–H and loses NMe₂ as HNMe₂; and in this step a precursor of Si displaces the grafted silyl group, which leaves with Cl, changing the rest of the precursor"], "slab": "The slab was cut from the bulk crystal, with two sheets of tetrahedra. Its lowest layers are held at the bulk's places, and their cut bonds are capped with H. Its top was annealed with the learned potential PET-MAD-S 1.6, and r²SCAN+rVV10 then chose among several forms. Here its cell has 64 O, 33 Si, 17 H and Cl in all, on 1.63 nm², which makes 0.61 of the added species per nm².", "definition": "A binding energy is the energy that takes one electron out of that atom's core shell, with the other electrons relaxed and the nuclei held, as in the main line of an X-ray photoelectron spectrum (XPS). It counts from the clean face's vacuum level, with the substrate's own lines held where they are on the clean face, as spectra are aligned in practice. A measured spectrum counts from the sample's Fermi level, and so lies several eV lower, so it's the distances between the lines here, the substrate's included, that compare with one. A shift is this line less the other, so that a positive one is a higher binding energy. Its initial-state part is the change in the depth of the shell's Kohn–Sham level without a hole, and its final-state part is the rest, which is negative where the hole is better screened. Satellites, multiplets and vibrations are left out.", "method": "Plane-wave PAW DFT in VASP 6.6.1, in r²SCAN, HSE06 and PBEsol, all on that one structure, with a cutoff of 450 eV, real-space projectors, Gaussian smearing of 0.05 eV, the Γ point, and the Coulomb kernel cut off across the vacuum. The PAW files are O, Si_GW, H and Cl_GW. Each energy is the difference of two self-consistent total energies, with and without the hole (ΔSCF). The hole is spherical and has no spin, and the rest of the core is frozen. The runs have no spin. The electron leaves the slab. Our own classical correction turns the thin slab, with a hole in every cell, into a thick solid with one hole. It treats the hole as a charge in a layered dielectric (after Komsa and Pasquarello, Phys. Rev. Lett. 110, 095505, 2013), whose permittivity is the slab's own answer to a field in r²SCAN. With a hole the bands' fillings are held, with few or no empty bands, so VASP's warnings of too few bands and of their order are expected. The energy is minimised until a step gains under 3 meV, or for at most 16 steps (twice, if those still gain over 30), in PBEsol from the ground state's orbitals, and then in each other functional from the last one's. That aims at the state which grows out of the ground state, though where the hole pulls an empty level down, electrons can drift into it. Charges are Bader's, from critic2, and count the hole's own. They're only a rough guide to a shift, since a hole makes its atom's basin swell, and the border between two atoms of one element moves easily. So a species' gain of Bader electrons overstates what the hole draws from the slab, most of all where its atom is bonded to the surface. A bond here is a distance within about 0.4 Å of the sum of two covalent radii. For H that is 0.3 Å, so a line's fragment may be named without an H that bridges to the surface.", "scale": "The calculation gives only differences, so each functional is made to match one measured line of each element, which no shift depends on: Si 2p3/2 at 107.1 eV in SiH4 gas (our estimate from the 107.3 eV that Ozaki et al., 2016 give for Si 2p, which we take for the doublet's centre); Cl 2p3/2 at 207.39 eV in HCl gas (as given by Beach, 1985); O 1s at 539.9 eV in H2O gas (as given by Ozaki et al., 2016).", "known_errors": "Our lab check was on OH, water and small molecules on oxides, half of them on TiO₂. r²SCAN missed 14 measured shifts between two lines of one element in one sample by 0.30 eV on average, or 11% of their mean size (HSE06 by 0.31 eV and PBEsol by 0.29 eV), and by 1.1 at most, and had the right sign in 14 of the 14 of 0.2 eV or more. It missed 4 distances between lines of unlike elements by 0.34 eV on average, or 0.16% (HSE06 by 0.26 eV and PBEsol by 0.53 eV), and by 0.5 at most. That met our own marks. It had no case like this one, with such a species on this sort of substrate, so these values' errors may be larger. On the molecules by which we chose the PAW files, r²SCAN's shifts differed on average from those of all-electron PySCF, whose whole core relaxes, by 0.18 eV for Si (7%; 6 molecules; 0.11 eV in the final-state part alone), 0.09 eV for Cl (3%; 7 molecules; 0.03 eV in the final-state part alone) and 0.03 eV for O (2%; 8 molecules; 0.05 eV in the final-state part alone). In tests on a few insulators and semiconductors, a line moved by 0.03 eV on average and 0.16 at most with the holes twice as far apart, at the same coverage (21 holes, in PBEsol); by 0.03 eV on average and 0.10 at most with a thicker slab (9 holes, in PBEsol); by 0.01 eV on average and 0.08 at most with a finer k-mesh (15 holes, in PBEsol); by 0.03 eV on average and 0.13 at most with a cutoff of 600 eV and exact projectors (9 holes, in r²SCAN). Between our thin slabs of one compound, the distance of the substrate's own lines from each other varies by up to about 0.4 eV (0.7 in SrTiO₃). No shift of a surface species from a free molecule was checked against measurements, and such a one also has the error of the face's vacuum level. The lines are for this coverage, and include the field of the species in the other cells. In three PBEsol tests outside metals, a quarter of the coverage moved a line by 0.14 to 0.37 eV, or 14 to 27% of the species' change to the vacuum level. A line also depends on its structure: bonds 0.02 Å shorter moved one molecule's Hf 4f by 0.22 eV.", "doubts_on_the_structure": ["Each line's atom is described by its bonds in the structure that was used."], "substrate": {"about": "Its own lines are of a hole on one atom near the clean slab's middle, which is only 4 Å under its outermost atoms, moved by their initial-state shifts to the mean of that element's atoms there.", "binding_energy_eV": {"Si 2p3/2": {"r²SCAN": 108.64, "HSE06": 108.69, "PBEsol": 108.4}, "O 1s": {"r²SCAN": 537.97, "HSE06": 537.95, "PBEsol": 537.94}}, "electronic_permittivity_in_the_slab's_middle_in_r²SCAN": 2.2, "change_of_the_vacuum_level_from_the_clean_face's_in_r²SCAN_eV": -0.21}, "lines": [{"line": "Si 2p3/2", "atom": "Si1", "which_is": "Si in ClH2Si, bonded to 2 H and Cl, and to O of the surface", "atoms_like_it_with_itself": 1, "bond_lengths_ang": {"H": [1.47, 1.47], "Cl": [2.06], "surface O": [1.61]}, "height_over_the_clean_face's_outermost_heavy_atom_ang": 1.2, "binding_energy_eV": {"r²SCAN": 108.3, "HSE06": 108.34, "PBEsol": 108.14}, "shifts": [{"from": "the substrate's own line", "eV": {"r²SCAN": -0.35, "HSE06": -0.35, "PBEsol": -0.26}, "initial-state_part_in_r²SCAN_eV": -0.29, "final-state_part_in_r²SCAN_eV": -0.06}, {"from": "free SiH2Cl2's Si bonded to 2 H and 2 Cl", "eV": {"r²SCAN": -0.55, "HSE06": -0.54, "PBEsol": -0.59}, "initial-state_part_in_r²SCAN_eV": -0.02, "final-state_part_in_r²SCAN_eV": -0.53}], "in_r²SCAN": {"bader_charge_without_and_with_the_hole_e": [2.86, 2.38], "species'_gain_of_bader_electrons_with_the_hole": 0.23, "correction_for_the_hole's_images_already_included_eV": 2.19}}, {"line": "Cl 2p3/2", "atom": "Cl2", "which_is": "Cl in ClH2Si, bonded to Si", "atoms_like_it_with_itself": 1, "bond_lengths_ang": {"Si": [2.06]}, "hydrogen_bonds": ["accepted from O, 2.53 Å from the H"], "height_over_the_clean_face's_outermost_heavy_atom_ang": 1.6, "binding_energy_eV": {"r²SCAN": 205.96, "HSE06": 205.94, "PBEsol": 205.92}, "shifts": [{"from": "free SiH2Cl2's Cl bonded to Si", "eV": {"r²SCAN": -0.49, "HSE06": -0.49, "PBEsol": -0.53}, "initial-state_part_in_r²SCAN_eV": 0.21, "final-state_part_in_r²SCAN_eV": -0.7}], "in_r²SCAN": {"bader_charge_without_and_with_the_hole_e": [-0.76, 0.03], "species'_gain_of_bader_electrons_with_the_hole": 0.11, "correction_for_the_hole's_images_already_included_eV": 2.21}}, {"line": "O 1s", "atom": "O3", "which_is": "surface O bonded to Si, and to Si of the species", "atoms_like_it_with_itself": 1, "bond_lengths_ang": {"Si": [1.61], "species Si": [1.61]}, "height_over_the_clean_face's_outermost_heavy_atom_ang": -0.3, "binding_energy_eV": {"r²SCAN": 538.22, "HSE06": 538.17, "PBEsol": 538.19}, "shifts": [{"from": "the substrate's own line", "eV": {"r²SCAN": 0.24, "HSE06": 0.21, "PBEsol": 0.25}, "initial-state_part_in_r²SCAN_eV": 0.23, "final-state_part_in_r²SCAN_eV": 0.01}], "in_r²SCAN": {"bader_charge_without_and_with_the_hole_e": [-1.63, -0.91], "correction_for_the_hole's_images_already_included_eV": 2.06}}], "agreement_of_the_functionals": {"shifts_whose_sign_they_agree_on": 4, "shifts_whose_sign_they_disagree_on": 0, "their_mean_span": "0.05 eV, or 13% of the shifts' mean size"}, "clean_face's_top_atoms'_binding_energies_in_r²SCAN_eV": ["O bonded to H and Si, 0.3 Å deep: 538.52", "Si bonded to 4 O, 1.4 Å deep: 108.74", "O bonded to 2 Si, 1.3 Å deep: 538.13", "Si bonded to 4 O, 1.8 Å deep: 108.64", "O bonded to 2 Si, 1.9 Å deep: 538.04", "Si bonded to 4 O, 2.3 Å deep: 108.73", "O bonded to 2 Si, 2.9 Å deep: 537.98", "Si bonded to 4 O, 2.9 Å deep: 108.63"], "structure": {"about": "In Å, with z along the outward normal. The atoms with lines are numbered, and the rest of the species and the slab's nearest atoms follow.", "cell_ang": [[12.857, 0.0, 0.0], [-2.052, 12.692, 0.0], [0.0, 0.0, 21.0]], "atoms": ["Si1 0.00 0.00 0.00", "Cl2 -1.98 0.48 0.33", "O3 0.26 -0.17 -1.58", "H 0.25 -1.26 0.72", "H 0.82 1.11 0.52", "Si 0.14 -0.83 -3.05", "H 0.86 3.17 -0.62", "H -2.86 2.50 -0.92", "O 0.71 0.25 -4.10", "O 1.01 -2.19 -3.11", "O -1.38 -1.26 -3.39", "O 0.08 3.38 -1.13", "O 2.69 1.65 -2.97", "Si 1.52 1.66 -4.09", "O -3.38 2.99 -1.56", "O -2.71 0.94 -3.12"]}, "run_times": ["the ground state of a slab in VASP, in PBEsol and then r²SCAN and then HSE06, with its answer to a field (115 atoms): 1,070 s on 16 vCPUs (AMD EPYC).", "a core hole of a slab in VASP, in PBEsol and then r²SCAN and then HSE06, 3 runs (115 atoms): 785 to 1,245 s each on 16 vCPUs (AMD EPYC)."]}